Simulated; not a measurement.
{"formula": "KNiPaTe3", "space_group": "P2_1/m", "property": "plasma frequency and Fermi velocity", "method": {"name": "r²SCAN+rVV10", "program": "The DFT code and BoltzTraP2 26.3.1", "known_error": "In our tests on 28 metals, its plasma frequencies missed the measured ones by 13% in the median and were mostly too high, most of all in the magnets Fe and FeSn, at 1.7 and 2.6 times the measured."}, "notes": ["BoltzTraP2 interpolated the bands from 400 irreducible k-points. The sums over the Fermi surface are at 300 K, without spin–orbit coupling. The plasma frequency is Drude's, unscreened. All electrons are taken to have one mean free path λ, which isn't calculated. Correlations that make electrons heavier are left out.", "In reality an actinide's 5f bands are much changed by spin–orbit coupling and by correlation, which are left out, so these figures are only a rough guide wherever those bands reach the Fermi level.", "These are the figures of the magnetic order that is given, and can change much with that order.", "The remaining notes are on the crystal's structure and ground state.", "Few compounds of Pa have been made, so a missing competing phase is likelier than usual.", "A partly filled 5f shell has several states in r²SCAN, and a calculation can end in one that is up to 0.1 eV per atom above the lowest, with another gap and another ranking of the magnetic orders. In our tests, r²SCAN's volumes for metals with moments on uranium, plutonium or americium ran from 6% too small to 15% too large.", "The ground state's moments on protactinium are the spins alone, without the orbital moments that spin–orbit coupling brings. The real moments on protactinium, and their order, may be quite different, and in many such metals they vanish.", "DFT can miss strong correlation in the 5f bands of protactinium, so the real states at the Fermi level may be quite different."], "caution": "The crystal's structure or ground state is in some doubt; see the notes after the results.", "values": {"plasma_frequency_eV": 0.81, "rms_fermi_velocity_1e5_m_per_s": 1.6, "resistivity_times_mean_free_path_1e-16_ohm_m2": 165, "lowest_plasma_frequency_eV": 0.31, "highest_plasma_frequency_eV": 1.29, "resistivity_times_mean_free_path_along_best_axis_1e-16_ohm_m2": 80.9, "resistivity_times_mean_free_path_along_worst_axis_1e-16_ohm_m2": 494, "spin_polarisation_of_current_percent": -51}, "structure": {"cell": {"a": 9.59, "b": 4.145, "c": 10.261, "beta": 111.69}, "sites": [["K", "2e", 0.2256, 0.25, 0.2641], ["Ni", "2e", 0.1104, 0.25, 0.6362], ["Pa", "2e", 0.7028, 0.25, 0.1715], ["Te", "2e", 0.0894, 0.25, 0.8744], ["Te", "2e", 0.5433, 0.25, 0.8427], ["Te", "2e", 0.8165, 0.25, 0.4778]], "relaxed_in": "r²SCAN+rVV10", "starting_structure": "a calculated one from the Alexandria database"}, "ground_state": {"method": "r²SCAN+rVV10", "program": "dft", "energy_above_hull_meV_per_atom": 60, "magnetic_order": "ferrimagnetic", "kind_of_order_is_decided_in_this_method": false}, "notes_on_the_results": {"notes": ["The plasma frequency is 1.29 eV along b, 0.48 at 7° from [101] and 0.31 at 3° from [10−1], with a root mean square of 0.81.", "The resistivity times λ is 80.9 × 10⁻¹⁶ Ω m² along b, 266 at 5° from the normal to the bc plane and 494 at 5° from c, with a harmonic mean of 165.", "The mean plasma frequency is 0.40 eV for the majority spin and 0.70 eV for the minority spin, which add in squares. In these sums the two spins have 0.26 and 0.05 states per eV and atom, with root-mean-square velocities of 0.87 and 3.57 × 10⁵ m/s. With one relaxation time, the current's spin polarisation is 51%, in favour of the minority spin.", "The remaining notes are on the crystal's structure and ground state.", "DFT often gives a metal weak moments that the real one lacks, so this one's may not be real.", "Spin–orbit coupling takes the ground state's density of states at the Fermi level from 0.33 to 0.49 per eV per atom.", "Spin–orbit coupling takes the ground state's largest spin moment from 0.32 to 0.20 μB."]}, "run_times": {"this_property": ["r²SCAN+rVV10 single point with band energies, 5 runs (12 atoms, 288 k-points, spin-polarised): from 33 s (bands at 156 k-points) to 82 s (bands at 59 k-points) on 16 vCPUs, summing to 4.6 min.", "BoltzTraP2, band interpolation and Boltzmann transport, 3 runs (12 atoms, 15 bands): from 3 s (59 irreducible k-points) to 4 s (400 irreducible k-points) on 4 vCPUs (AMD EPYC), summing to 10 s.", "Together these used 74 vCPU-minutes."]}}